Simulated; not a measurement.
{"formula": "Rb3TlPa2Se6", "space_group": "C2/m", "property": "band gap", "method": {"name": "HSE06, without phonons or spin–orbit coupling", "program": "dft", "known_error": "We have no test on such magnets, and in our tests on four magnetic dioxides of actinides HSE06 missed the measured gap by 0.3 eV on average."}, "notes": ["Whether the gap is direct is judged in the zone of the magnetic cell, which is twice as large as the crystal's primitive cell and folds its bands.", "Spin–orbit coupling, which is left out, splits a partly filled f shell, and may change this gap markedly.", "The remaining notes are on the crystal's structure and ground state.", "Few compounds of Pa have been made, so a missing competing phase is likelier than usual.", "A partly filled 5f shell has several states in r²SCAN, and a calculation can end in one that is up to 0.1 eV per atom above the lowest, with another gap and another ranking of the magnetic orders.", "r²SCAN puts the filled 5f levels of protactinium too high and the empty ones too low, so the real gap may be much wider than r²SCAN's.", "r²SCAN+rVV10 can choose the wrong magnetic order, or give one to a crystal that really has none."], "caution": "The crystal's structure or ground state is in some doubt; see the notes after the results.", "structure": {"cell": {"a": 19.959, "b": 4.343, "c": 9.466, "beta": 105.16}, "sites": [["Rb", "2a", 0, 0, 0], ["Rb", "4i", 0.3488, 0, 0.6621], ["Tl", "2c", 0, 0, 0.5], ["Pa", "4i", 0.3321, 0, 0.167], ["Se", "4i", 0.1744, 0, 0.6366], ["Se", "4i", 0.1784, 0, 0.0521], ["Se", "4i", 0.4726, 0, 0.2407]], "relaxed_in": "r²SCAN+rVV10", "starting_structure": "a calculated one from the Alexandria database"}, "values": {"band_gap_eV": 1.95, "gap_type": "indirect", "least_direct_gap_eV": 2.17, "band_gap_with_spin_orbit_eV": null}, "ground_state": {"method": "r²SCAN+rVV10", "program": "dft", "energy_above_hull_meV_per_atom": 22, "band_gap_eV": 0.72, "band_gap_with_spin_orbit_eV": 0.56, "magnetic_order": "antiferromagnetic"}, "notes_on_the_results": {"notes": ["HSE06 with spin–orbit coupling isn't set up here for magnets. The change that the coupling makes in r²SCAN+rVV10 would leave a gap of 1.78 eV, but what it does to this partly filled shell there needn't hold in HSE06.", "The remaining notes are on the crystal's structure and ground state.", "The ground state's moments on protactinium are the spins alone, without the orbital moments that spin–orbit coupling brings. The real moments on protactinium, and their order, may be quite different, or they may vanish.", "The ground state's band edges weren't searched for again with spin–orbit coupling, so its gap with that may be too wide."]}, "run_times": {"this_property": ["HSE06 single point with band energies, 2 runs (24 atoms, 12 k-points, bands at 6 k-points, spin-polarised): 20 to 24 min each on 32 vCPUs (Intel Xeon).", "PBEsol+U single point, with its SCF unconverged (24 atoms, 6 k-points, spin-polarised): 4.1 min on 4 vCPUs (Intel Xeon).", "PBEsol+U single point, 2 runs (24 atoms, 6 k-points, spin-polarised): 44 s to 9.7 min each on 4 vCPUs (Intel Xeon).", "PBEsol+U search for the lowest filling of the orbitals (24 atoms, 6 k-points, spin-polarised, light settings): 7.8 min on 16 vCPUs (Intel Xeon).", "Together these used 27 vCPU-hours."]}}